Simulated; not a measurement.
{"film": "amorphous InGaZnO₄", "defect": "an added H₂ molecule", "series": "H₂ molecules in amorphous InGaZnO₄, from site to site", "method": "Plane-wave PAW DFT in our DFT code, at the one k-point (¼, ¼, ¼) and at the film's own fixed lattice. r²SCAN found the structures, with the middle of a smooth cutoff at 330 eV in the searches and then at 540 eV. HSE06, DD-PBE0 and HISS are single points at those structures, at 510 eV. DD-PBE0 has 1/ε∞ = 0.276 of exact exchange, by the film's calculated ε∞, and HISS is a double range-separated hybrid. An even number of electrons was relaxed without spin, and then tested for a lower magnetic state in r²SCAN, but in the hybrids only at saddles with a narrow gap. \"HSE06, relaxed\" is no single point, but has each structure converged again in HSE06. At each charge DFT relaxed starting structures about the site, and for a full shell that stayed there a learned potential proposed more. The lowest form at the site was taken, which needn't be the lowest in the cell. Where hops were searched, it then settled, step by step, into any lower minimum that it reaches with its electrons kept, either over less than 0.2 eV or, if that minimum is no hop away, by a way no higher than its lowest hop. Values are for the settled form unless they say otherwise. Only intact H₂ was searched, and a split pair may lie lower. Its turning is treated as a harmonic vibration, which is crude in a wide void. A formation energy has the Fermi level at the conduction edge, counts O from ½O₂ and H from ½H₂ at rest, and has Kumagai and Oba's correction for a charge's images. A level (q/q′) is the Fermi level at which those charges tie. Levels are counted from the same method's conduction edge in the perfect cell, with its atoms at rest, so a negative one is in the gap and a positive one in the band. That edge is at Γ, from a 2×2×2 mesh. Electrons that spread over more than a quarter of the atoms are the band's, and give no value. Atoms' shares and charges, lengths and harmonic wavenumbers are r²SCAN's. A free energy adds the ideal gas and three modes for each atom that comes or goes, and no other change in the film's vibrations or edges. To see whether the glass itself had relaxed, each full shell's form was undone, with any missing O put back in the best of up to 25 holes. A form one hop away wasn't, and may include such a gain. It's the end of one of the lowest few hops, and others may end lower. In, Ga and Zn count as bonded to O within 2.65, 2.35 and 2.5 Å, and to H within 2.45, 2.2 and 2.25. A bond to O is broken or made if it passes that by 0.15 Å on both sides. Coordinates are in Å from the O, the vacant site, the H or the middle of two H.", "film's_making": "The film is modelled by 8 cubic, periodic and stoichiometric cells of 168 atoms, with no surface and no hydrogen of their own. A learned potential cooled each from a melt, at 10 K/ps from 1,900 to 700 K, at no pressure. r²SCAN relaxed the cells to zero pressure, though a cube keeps a shear stress of about 1 GPa, and aged them: it put a vacancy (neutral, and +2) or a proton at each O, or a hydride beside each metal atom, relaxed, undid that and relaxed again, and kept any form that was over 0.04 eV lower with no O–O or metal–metal bond. A wider search can still find lower ones. A sputtered or ALD film isn't made so, and its structure may differ.", "known_errors": "At 34 sites r²SCAN's search was repeated with twice the effort and another seed. Of their 60 forms, 49 kept their energy within 0.05 eV. Seven came out lower, by up to 0.4 eV (about 30% of r²SCAN's gap), and four higher, by up to 0.75. Forms in five compositions were relaxed again in cells eight times as large, in r²SCAN at the lower cutoff and with no new search. Some bare vacancies then gave their electrons to the band, and fell by 0.4 to 1.5 eV (30% of r²SCAN's gap or more), so the small cell can hold forms that a film wouldn't. They were all three neutral ones whose filled level lay within 0.3 eV of the conduction edge, three of 13 from there to 0.7, and seven of nine at +1 within 0.6, but none of 13 deeper forms. With electrons kept at the defect, 39 levels moved by 0.05 eV (root mean square; 4% of that gap), and 81 formation energies by 0.06, but 20 others, in which more than five atoms move over 0.5 Å, by 0.18 (15%). At the same structures, 16 r²SCAN levels differed in VASP by 0.04 eV, and 40 formation energies by 0.07 (root mean squares; 3 and 5% of the gap). From each method's conduction edge, 29 levels lay on average 0.57 eV higher in r²SCAN than in the RPA with G₀W₀'s edge, and 0.40 higher in HSE06 (19 and 14% of G₀W₀'s gap). DD-PBE0's and HISS's differed from the RPA's by 2 and 5% of it (root mean squares), though their gaps are 17% wider.", "lab_check": "We found no measured energy of H₂ in such a film, so that is unchecked. In crystalline ZnO, r²SCAN's harmonic H–H stretch was 1.4% under the one that measured lines imply.", "cell": {"atoms": "In24 Ga24 Zn24 O96", "side_Å": 12.92, "film's_density_g/cm³": 5.84}, "site": "cell 3, site 118, an O that was chosen beside its cell's widest void", "cell's_gap_eV": {"r²SCAN": 1.26, "HSE06": 2.38, "DD-PBE0": 3.33, "HISS": 3.27, "HSE06, relaxed": 2.4}, "charges": [{"charge": "0", "starting_structures": "33, of which 2 went to another place or bonding", "hydrogen_is": "H₂", "hydrogen": [{"nearest_O_Å": 2.265, "other_H_Å": 0.749, "Bader_charge_e": 0.0}, {"nearest_O_Å": 2.455, "other_H_Å": 0.749, "Bader_charge_e": -0.02}], "from_the_chosen_site_Å": 2.41, "film's_change": {"furthest_move": "O by 0.47 Å", "bonds_made": "1 Ga–O"}, "atoms_within_3.5_Å_xyz": "H -0.26 -0.25 0.10; H 0.26 0.25 -0.10; O -0.74 -2.46 0.21; O -0.40 2.12 -1.55; Ga 1.03 0.38 2.56; Zn -1.92 2.07 -0.31; O 2.36 0.77 1.40; O -0.73 0.71 2.82; In 0.60 -2.64 -1.38; O 1.93 -2.46 0.29; Ga 0.39 -2.67 1.63; O -3.06 0.66 0.47; Ga 1.11 3.05 -1.05; O 2.25 -0.88 -2.43; O 0.92 -1.48 2.96", "H's_wavenumbers_cm⁻¹": [4274, 550, 448, 438, 200, 169], "formation_energy_eV": {"r²SCAN": 0.04, "HSE06": 0.13, "DD-PBE0": 0.12, "HISS": 0.07, "HSE06, relaxed": 0.15}, "to_add_for_a_free_energy_eV": {"for its H, against 0.05 bar of H₂": {"100 °C": 0.55, "250 °C": 0.75, "400 °C": 0.94}}}], "note_on_the_runs": "A run of rough relaxations has up to four, with the time of all and the steps of the longest.", "run_times": ["rough r²SCAN relaxations of a search, in our DFT code, 6 runs (168 to 170 atoms): 67 to 1,042 s each on 4 vCPUs (AMD EPYC).", "relaxations with a learned potential, and not DFT (170 atoms): 9 s on one shared H100.", "rough r²SCAN relaxations of a search, in our DFT code, 5 runs (168 to 170 atoms): 32 to 265 s each on 8 vCPUs (AMD EPYC).", "r²SCAN relaxation and single point, in our DFT code, 3 runs (168 to 170 atoms): 182 to 274 s each on 8 vCPUs (AMD EPYC).", "single points in HSE06, DD-PBE0, HISS, with the search for lower states, in our DFT code, 2 runs (168 to 170 atoms): 38 to 43 s each on one H200.", "HSE06 relaxation and single point, in our DFT code, 2 runs (168 to 170 atoms): 22 to 26 s each on one H200.", "r²SCAN force constants by finite differences, in our DFT code (170 atoms): 419 s on 8 vCPUs (AMD EPYC).", "the molecule H₂ in each method, in our DFT code (2 atoms): 114 s on 8 vCPUs (AMD EPYC).", "single points in r²SCAN, HSE06, DD-PBE0, HISS, with the search for lower states, in our DFT code (168 atoms): 125 s on one H200.", "single points in HSE06, with the search for lower states, in our DFT code (168 atoms): 37 s on one H200."]}